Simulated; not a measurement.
{"formula": "La3CrS6", "space_group": "Pnnm", "property": "relaxed structure and formation energy", "method": {"name": "r²SCAN", "program": "dft", "known_error": "On compounds other than oxides and halides in our tests, it missed measured formation enthalpies by 0.06 eV per atom and volumes by 1.6% on average. Its competing phases and elements may have used any of our builds. Put on one zero, their energies agreed within 0.13 meV per atom in nine of ten, but about one magnetic run in fifty ended in another state."}, "notes": ["A learned potential took the relaxation's first steps, and DFT finished it. No distortion of lower symmetry was looked for, except any that an order of spins or orbitals brings, so the crystal may be unstable against one.", "The hull is built from a list of measured and predicted phases of these elements, in the same method. Most of those were relaxed by a learned potential and then loosely by DFT, which in a few left the potential's cell as it was.", "In our tests the cohesive energies of 22 transition metals missed by 0.4 eV per atom on average, and a compound carries its elements' errors in proportion.", "A label such as La1 counts that element's sites, in the structure's order.", "Our list of phases has no other structure of this formula, so none was compared.", "The relaxed crystal is itself among the listed phases, one from the Materials Project.", "r²SCAN can choose the wrong magnetic order, or give one to a crystal that really has none."], "caution": "Some of these results are doubtful; see the notes after them.", "structure": {"cell": {"a": 13.889, "b": 16.445, "c": 3.97}, "sites": [["La", "4g", 0.2395, 0.0967, 0], ["La", "4g", 0.3223, 0.8526, 0], ["La", "4g", 0.4468, 0.2848, 0], ["Cr", "2a", 0, 0, 0], ["Cr", "2c", 0, 0.5, 0], ["S", "4g", 0.0989, 0.2449, 0], ["S", "4g", 0.1245, 0.902, 0], ["S", "4g", 0.1738, 0.4813, 0], ["S", "4g", 0.189, 0.7109, 0], ["S", "4g", 0.4221, 0.5704, 0], ["S", "4g", 0.4763, 0.0946, 0]], "relaxed_in": "r²SCAN", "before_relaxation": {"source": "a calculated one from the Materials Project", "space_group": "Pnnm", "cell": {"a": 13.784, "b": 16.541, "c": 3.981}, "sites": [["La", "4g", 0.2447, 0.0967, 0], ["La", "4g", 0.3197, 0.8517, 0], ["La", "4g", 0.4499, 0.2847, 0], ["Cr", "2a", 0, 0, 0], ["Cr", "2c", 0, 0.5, 0], ["S", "4g", 0.1019, 0.2455, 0], ["S", "4g", 0.1208, 0.8989, 0], ["S", "4g", 0.175, 0.479, 0], ["S", "4g", 0.1853, 0.7104, 0], ["S", "4g", 0.4194, 0.5696, 0], ["S", "4g", 0.4756, 0.0934, 0]]}}, "values": {"formation_energy_eV_per_atom": -2.136, "energy_above_hull_meV_per_atom": 23, "cohesive_energy_eV_per_atom": 5.44, "band_gap_eV": 0.71, "gap_is_direct": false, "least_direct_gap_eV": 0.77, "density_g_per_cm3": 4.84, "volume_Å3_per_atom": 22.67, "magnetic_order": "ferromagnetic", "kind_of_order_is_decided_in_this_method": false, "net_moment_μB_per_formula_unit": 3.0, "dimensions_of_bonding": 3, "is_polar": false, "nearest_neighbours_Å": {"Cr–S": 2.36, "La–S": 2.86}, "neighbours": {"La1": "9 S at 2.91 to 3.58 Å", "La2": "7 S at 2.86 to 2.98 Å, 3 La (1 at 3.92 and 2 at 3.97 Å) and 2 Cr at 3.99 Å", "La3": "8 S (4 at 2.94, 3 at 3.00 and 1 at 3.15 Å)", "Cr1 and Cr2": "6 S at 2.36 to 2.54 Å [CrS₆ octahedron, angles 77 to 103°]", "S1 and S4": "5 La at 2.88 to 3.12 Å", "S2": "1 Cr at 2.36 Å and 4 La (1 at 2.86, 2 at 2.94 and 1 at 3.58 Å)", "S3": "1 Cr at 2.43 Å and 4 La (2 at 2.90 and 2 at 3.00 Å)", "S5 and S6": "2 Cr at 2.54 Å (103° apart) and 3 La at 2.93 to 3.29 Å"}, "shortest_distances_of_other_pairs_Å": {"La–Cr": 3.69, "Cr–Cr": 3.97}, "lowest_mixture_of_other_formulas": [{"formula": "La2S3", "space_group": "Pnma", "share_of_atoms": 0.5, "formation_energy_eV_per_atom": -2.517, "structure_is_from": "the Materials Project"}, {"formula": "LaCrS3", "space_group": "Pnma", "share_of_atoms": 0.5, "formation_energy_eV_per_atom": -1.802, "structure_is_from": "the Materials Project"}], "energy_above_that_mixture_meV_per_atom": 23}, "notes_on_the_results": {"notes": ["Through its 9 S, La1 shares faces with 4 La and 1 Cr, edges with 4 La and 2 Cr, and corners with 7 La and 2 Cr. Through its 7 S, La2 shares faces with 2 La, edges with 6 La and 2 Cr, and corners with 5 La and 1 Cr. Through its 8 S, La3 shares faces with 4 La, edges with 4 La and 2 Cr, and corners with 6 La and 2 Cr. Through its 6 S, Cr1 shares faces with 2 La, edges with 4 La and 2 Cr, and corners with 6 La. Through its 6 S, Cr2 shares edges with 8 La and 2 Cr, and corners with 4 La.", "The formation energy is relative to double hcp La, antiferromagnetic bcc Cr and orthorhombic S₈.", "The magnetic order is undecided, since the lowest states are too close to rank with confidence.", "The gap depends on the order: in r²SCAN and on the same k-points, another state, with opposed spins and no net moment, has a gap that is 0.09 eV wider.", "The band gap runs from the top of the valence bands at Γ in the majority spin to the bottom of the conduction bands at Γ in the other. The least direct gap within one spin lies at Γ.", "Without a U, the gap in r²SCAN of a compound with moments on an open d shell can be several times too narrow."]}, "run_times": {"relaxation_and_ground_state": ["The learned potential PET-OMat, first guess at the structure, which DFT may not use (40 atoms): 12 s on 4 vCPUs (AMD EPYC).", "r²SCAN single point, 20 runs: from 16 s (40 atoms, 24 k-points, light settings) to 93 s (80 atoms, 30 k-points, spin-polarised) on 16 vCPUs (AMD EPYC), summing to 14 min.", "r²SCAN relaxation (40 atoms, 24 k-points, spin-polarised, 6 steps): 45 s on 16 vCPUs (AMD EPYC).", "r²SCAN single point with band energies, 2 runs (40 atoms, 60 k-points, spin-polarised): 45 s (bands at 4 k-points) and 99 s (bands at 57 k-points) on 16 vCPUs (AMD EPYC).", "Together these used 4.5 vCPU-hours."]}}